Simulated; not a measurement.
{"series": "Loss of NEt2 from Ta(NEt2)3Z (Z doubly bound) as a radical, in the gas", "what_changes": "the ligand Z, which stays", "about": "These values are gathered from the members' own records, and the series may have further members that aren't given here. A pair of members is compared in the methods that have both. The methods disagree on it if two put it in opposite orders, each by more than any stated margin, and it's otherwise too close to tell if one is within that margin. Signs are counted likewise. A percentage is null where the mean size is within the margin. Agreement between methods doesn't show that they're right.", "quantities": [{"quantity": "the reaction's enthalpy at 298 K, in kJ/mol", "methods_and_checks": ["Single points, in Gaussian bases, on PBE0-D3(BJ) structures, with shared vibrational and spin–orbit terms. CCSD(T) is in a triple-zeta basis, with MP2's correction to quadruple zeta. A member may never have been made. The check that follows covers only the members that are marked as within it. On 30 measured transition metals' bond enthalpies (nearly all to F, Cl or methyl, and none of them to Zr or Hf), ωB97M-V is off by a mean of 18 kJ/mol (4.8%), and passes the marks that were set beforehand."], "members": [{"member": "TaO(NEt2)3 (Z = O)", "ωB97M-V": 382.3, "PBE0-D3(BJ)": 370.0, "r²SCAN-D4": 355.6, "ωB97M(2)": 390.9}, {"member": "Ta(NEt)(NEt2)3 (Z = NEt, ethylimido)", "ωB97M-V": 380.5, "PBE0-D3(BJ)": 368.6, "r²SCAN-D4": 353.1, "ωB97M(2)": 390.4}, {"member": "Ta(NtBu)(NEt2)3 (Z = NtBu, tert-butylimido)", "ωB97M-V": 377.8, "PBE0-D3(BJ)": 366.9, "r²SCAN-D4": 350.8, "ωB97M(2)": 386.5}], "agreement": {"margin": 4.0, "all methods": {"on_each_member's_sign": {"agree": 3, "disagree": 0}, "on_each_pair's_order": {"agree": 0, "disagree": 0, "too_close_to_tell": 3}}, "PBE0-D3(BJ) against ωB97M-V": {"on_each_member's_sign": {"agree": 3, "disagree": 0}, "on_each_pair's_order": {"agree": 0, "disagree": 0, "too_close_to_tell": 3}, "mean_difference": -11.7, "mean_absolute_difference_as_percent_of_the_mean_size": 3.1, "mean_absolute_difference_in_changes_between_members_as_percent_of_their_mean_size": null}, "r²SCAN-D4 against ωB97M-V": {"on_each_member's_sign": {"agree": 3, "disagree": 0}, "on_each_pair's_order": {"agree": 1, "disagree": 0, "too_close_to_tell": 2}, "mean_difference": -27.0, "mean_absolute_difference_as_percent_of_the_mean_size": 7.1, "mean_absolute_difference_in_changes_between_members_as_percent_of_their_mean_size": null}, "ωB97M(2) against ωB97M-V": {"on_each_member's_sign": {"agree": 3, "disagree": 0}, "on_each_pair's_order": {"agree": 1, "disagree": 0, "too_close_to_tell": 2}, "mean_difference": 9.07, "mean_absolute_difference_as_percent_of_the_mean_size": 2.4, "mean_absolute_difference_in_changes_between_members_as_percent_of_their_mean_size": null}}}, {"quantity": "the length of the bond that breaks, in Å", "methods_and_checks": ["Relaxed in PBE0-D3(BJ), in the DFT code. On 33 measured gas-phase bond lengths, PBE0-D3(BJ) is off by a mean of 0.009 Å (0.5%), and passes the marks that were set beforehand."], "members": [{"member": "TaO(NEt2)3 (Z = O)", "PBE0-D3(BJ)": 1.994}, {"member": "Ta(NEt)(NEt2)3 (Z = NEt, ethylimido)", "PBE0-D3(BJ)": 2.002}, {"member": "Ta(NtBu)(NEt2)3 (Z = NtBu, tert-butylimido)", "PBE0-D3(BJ)": 2.004}]}]}